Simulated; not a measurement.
{"formula": "Gd2Sc2Ge2C", "space_group": "I4/mmm", "property": "band gap", "method": {"name": "HSE06, without phonons or spin–orbit coupling", "program": "dft", "known_error": "In our tests HSE06 closed several narrow gaps, of up to 0.3 eV, and an optical one of 0.75 eV. A zero can also be false where the real crystal has a lower symmetry."}, "notes": ["The remaining notes are on the crystal's structure and ground state.", "r²SCAN can choose the wrong magnetic order in a metal."], "values": {"band_gap_eV": 0.0}, "structure": {"cell": {"a": 4.408, "c": 15.229}, "sites": [["Gd", "4e", 0, 0, 0.1653], ["Sc", "4c", 0, 0.5, 0], ["Ge", "4e", 0, 0, 0.3683], ["C", "2a", 0, 0, 0]], "relaxed_in": "r²SCAN", "starting_structure": "a guess, made by putting other elements into another crystal's structure, and relaxing or resizing it with learned potentials"}, "ground_state": {"method": "r²SCAN", "program": "dft", "energy_above_hull_meV_per_atom": 0, "band_gap_eV": 0.0, "magnetic_order": "antiferromagnetic"}, "notes_on_the_results": {"notes": ["The valence and conduction bands overlap, by at least 0.29 eV."]}, "run_times": {"this_property": ["HSE06 single point with band energies (14 atoms, 60 k-points, bands at 6 k-points, spin-polarised): 4.0 min on 16 vCPUs (Intel Xeon).", "HSE06 single point with band energies (14 atoms, 60 k-points, bands at 6 k-points, spin-polarised): 1.7 min on 32 vCPUs (Intel Xeon).", "PBEsol+U single point, 2 runs (14 atoms, 12 k-points, spin-polarised): 15 to 17 s each on 4 vCPUs (Intel Xeon).", "PBEsol+U search for the lowest filling of the orbitals (14 atoms, 12 k-points, spin-polarised, light settings): 49 s on 4 vCPUs (Intel Xeon).", "Together these used 2.0 vCPU-hours."]}}